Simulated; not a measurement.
{"formula": "In4Te3", "space_group": "Pnnm", "property": "phonon spectrum", "method": {"name": "harmonic phonons by finite displacements in r²SCAN+rVV10", "program": "The DFT code for the forces and phonopy 4.13 for the interpolation, with our own scripts for the force constants and sums", "known_error": "In our tests of r²SCAN on insulators without moments, the highest optical frequency at Γ, without any longitudinal shift, was typically 1.3% from the measured one (91 crystals) and the entropy at 298 K 1.2% (62), with nine in ten within about 6 and 4%, but one soft polar mode was 30% too low."}, "notes": ["The force constants are from frozen waves at 8 distinct wavevectors, on a superlattice that is at least 8 Å across. One 10.5 Å across wasn't run, since it might have passed our limits on one calculation's memory, time or number of runs.", "The LO–TO splitting is from Born charges and ε∞ found by perturbation theory with r²SCAN.", "On a superlattice under 10 Å across the displacements may be off by 5% or more, since it has few of the long waves on which they rest.", "The sums over the modes are given whether or not the crystal survives to each temperature, and leave out anharmonicity and thermal expansion.", "An instability between the calculated wavevectors could be missed, as could a weak one to a uniform strain.", "The Debye temperature is that of a Debye spectrum with the same mean frequency, and can lie far from the usual one, which rests on the sound waves.", "The dispersion's lines are in the reciprocal axes of the conventional cell, and run from Γ up to the wave that doubles the primitive cell. A point with * is interpolated, which is least sure for the lowest branches, and can make a real mode imaginary. At ζ = 0 the longitudinal modes have their shift for that direction. On a superlattice under 10 Å across, a low mode with * can be off by half or more, as one was in our test of HfVGe.", "Wavevectors q are in the reciprocal axes of the conventional cell.", "The values leave out spin–orbit coupling."], "caution": "The crystal's structure or ground state is in some doubt; see the notes after the results.", "values": {"has_imaginary_modes": false, "highest_frequency_cm-1": 205, "optical_frequencies_at_gamma_cm-1": [24, 26, 28, 29, 30, 32, 33, 34, 37, 38, 39, 39, 39, 39, 40, 40, 44, 44, 44, 45, 45, 47, 49, 50, 50, 50, 50, 52, 52, 55, 55, 57, 61, 62, 73, 79, 79, 82, 83, 84, 91, 91, 92, 96, 96, 100, 100, 101, 102, 102, 106, 111, 112, 112, 114, 116, 118, 125, 125, 127, 128, 134, 134, 141, 142, 142, 142, 143, 143, 145, 147, 150, 154, 158, 163, 164, 170, 202, 203, 204, 205], "frequencies_at_zone_boundary_cm-1": {"q = (0, 1/2, 0)": [16, 16, 21, 21, 25, 25, 28, 28, 31, 31, 33, 33, 36, 36, 39, 39, 40, 40, 43, 43, 45, 45, 47, 47, 47, 47, 49, 49, 50, 50, 52, 52, 56, 56, 58, 58, 69, 69, 81, 81, 84, 84, 88, 88, 93, 93, 97, 97, 100, 100, 101, 101, 103, 103, 112, 112, 115, 115, 117, 117, 125, 125, 128, 128, 136, 136, 142, 142, 142, 142, 144, 144, 148, 148, 151, 151, 159, 159, 168, 168, 203, 203, 204, 204], "q = (1/2, 0, 0)": [19, 19, 20, 20, 28, 28, 31, 31, 32, 32, 36, 36, 37, 37, 38, 38, 40, 40, 42, 42, 44, 44, 46, 46, 48, 48, 49, 49, 50, 50, 51, 51, 53, 53, 59, 59, 70, 70, 76, 76, 82, 82, 87, 87, 95, 95, 98, 98, 100, 100, 102, 102, 107, 107, 110, 110, 115, 115, 119, 119, 125, 125, 128, 128, 134, 134, 142, 142, 142, 142, 144, 144, 146, 146, 151, 151, 163, 163, 168, 168, 203, 203, 204, 204], "q = (1/2, 1/2, 0)": [23, 23, 24, 24, 24, 24, 25, 25, 35, 35, 36, 36, 37, 37, 39, 39, 42, 42, 43, 43, 46, 46, 46, 46, 47, 47, 47, 47, 50, 50, 51, 51, 53, 53, 56, 56, 72, 72, 78, 78, 82, 82, 85, 85, 94, 94, 97, 97, 101, 101, 101, 101, 107, 107, 109, 109, 115, 115, 119, 119, 125, 125, 128, 128, 135, 135, 142, 142, 142, 142, 144, 144, 146, 146, 152, 152, 162, 162, 168, 168, 203, 203, 204, 204], "q = (0, 1/2, 1/2)": [31, 31, 34, 34, 37, 37, 39, 39, 41, 41, 43, 43, 44, 44, 45, 45, 47, 47, 48, 48, 48, 48, 51, 51, 53, 53, 60, 60, 61, 61, 64, 64, 65, 65, 66, 66, 78, 78, 80, 80, 84, 84, 91, 91, 95, 95, 96, 96, 102, 102, 106, 106, 110, 110, 111, 111, 118, 118, 120, 120, 128, 128, 128, 128, 137, 137, 139, 139, 142, 142, 144, 144, 145, 145, 146, 146, 160, 160, 163, 163, 202, 202, 202, 202], "q = (1/2, 0, 1/2)": [32, 32, 36, 36, 39, 39, 39, 39, 40, 40, 42, 42, 42, 42, 44, 44, 45, 45, 47, 47, 50, 50, 53, 53, 55, 55, 58, 58, 61, 61, 63, 63, 67, 67, 69, 69, 78, 78, 80, 80, 84, 84, 93, 93, 95, 95, 95, 95, 102, 102, 105, 105, 110, 110, 111, 111, 117, 117, 120, 120, 128, 128, 129, 129, 136, 136, 140, 140, 142, 142, 144, 144, 144, 144, 146, 146, 160, 160, 163, 163, 202, 202, 202, 202], "q = (1/2, 1/2, 1/2)": [32, 32, 34, 34, 34, 34, 39, 39, 42, 42, 43, 43, 44, 44, 45, 45, 46, 46, 48, 48, 50, 50, 52, 52, 53, 53, 61, 61, 61, 61, 64, 64, 66, 66, 67, 67, 77, 77, 80, 80, 84, 84, 92, 92, 95, 95, 95, 95, 104, 104, 104, 104, 110, 110, 112, 112, 118, 118, 120, 120, 128, 128, 128, 128, 137, 137, 140, 140, 143, 143, 143, 143, 145, 145, 146, 146, 160, 160, 162, 162, 202, 202, 202, 202], "q = (0, 0, 1/2)": [34, 34, 35, 35, 38, 38, 40, 40, 41, 41, 42, 42, 43, 43, 43, 43, 44, 44, 47, 47, 48, 48, 52, 52, 54, 54, 60, 60, 61, 61, 61, 61, 67, 67, 69, 69, 78, 78, 79, 79, 84, 84, 91, 91, 94, 94, 96, 96, 103, 103, 105, 105, 110, 110, 111, 111, 118, 118, 120, 120, 128, 128, 129, 129, 136, 136, 139, 139, 143, 143, 144, 144, 145, 145, 146, 146, 160, 160, 163, 163, 202, 202, 202, 202]}, "dispersion_cm-1": {"(ζ, 0, 0)": {"ζ = 0": [0, 0, 0, 24, 26, 28, 29, 30, 32, 33, 34, 37, 38, 39, 39, 39, 39, 40, 40, 44, 44, 44, 45, 45, 47, 49, 49, 50, 50, 50, 52, 52, 55, 56, 57, 62, 63, 73, 79, 79, 82, 84, 90, 91, 93, 95, 96, 97, 100, 100, 101, 102, 102, 106, 111, 112, 112, 116, 118, 119, 125, 125, 127, 128, 133, 140, 141, 142, 142, 142, 143, 143, 145, 147, 150, 156, 158, 164, 166, 170, 203, 203, 204, 205], "ζ = 1/4*": [10, 11, 19, 24, 27, 28, 29, 29, 31, 32, 33, 36, 36, 38, 39, 40, 40, 40, 43, 44, 44, 44, 44, 47, 47, 49, 49, 50, 50, 51, 51, 52, 52, 55, 58, 61, 64, 74, 76, 80, 82, 83, 86, 88, 95, 96, 97, 97, 100, 100, 102, 102, 103, 107, 110, 112, 112, 117, 119, 119, 125, 125, 127, 128, 134, 137, 142, 142, 142, 143, 143, 143, 146, 147, 150, 153, 161, 164, 166, 169, 203, 203, 204, 205], "ζ = 1/2": [19, 19, 20, 20, 28, 28, 31, 31, 32, 32, 36, 36, 37, 37, 38, 38, 40, 40, 42, 42, 44, 44, 46, 46, 48, 48, 49, 49, 50, 50, 51, 51, 53, 53, 59, 59, 70, 70, 76, 76, 82, 82, 87, 87, 95, 95, 98, 98, 100, 100, 102, 102, 107, 107, 110, 110, 115, 115, 119, 119, 125, 125, 128, 128, 134, 134, 142, 142, 142, 142, 144, 144, 146, 146, 151, 151, 163, 163, 168, 168, 203, 203, 204, 204]}, "(0, ζ, 0)": {"ζ = 0": [0, 0, 0, 24, 26, 28, 29, 30, 32, 33, 34, 37, 38, 39, 39, 39, 40, 40, 42, 44, 44, 44, 45, 45, 47, 49, 49, 50, 50, 50, 52, 52, 55, 55, 57, 61, 63, 73, 79, 82, 83, 84, 85, 91, 91, 94, 96, 97, 100, 100, 101, 102, 102, 107, 112, 112, 114, 115, 116, 118, 125, 125, 127, 128, 134, 140, 141, 142, 142, 142, 143, 145, 146, 147, 150, 154, 158, 163, 164, 170, 203, 203, 204, 205], "ζ = 1/4*": [9, 11, 13, 22, 26, 27, 28, 30, 32, 33, 33, 36, 36, 38, 39, 40, 40, 40, 43, 44, 44, 45, 45, 46, 46, 49, 49, 49, 50, 51, 51, 52, 55, 56, 57, 61, 64, 72, 80, 81, 83, 84, 86, 90, 92, 93, 96, 97, 100, 100, 101, 101, 102, 106, 112, 112, 114, 115, 116, 118, 125, 125, 127, 128, 135, 138, 142, 142, 142, 142, 143, 145, 146, 148, 149, 153, 159, 161, 166, 170, 203, 203, 204, 205], "ζ = 1/2": [16, 16, 21, 21, 25, 25, 28, 28, 31, 31, 33, 33, 36, 36, 39, 39, 40, 40, 43, 43, 45, 45, 47, 47, 47, 47, 49, 49, 50, 50, 52, 52, 56, 56, 58, 58, 69, 69, 81, 81, 84, 84, 88, 88, 93, 93, 97, 97, 100, 100, 101, 101, 103, 103, 112, 112, 115, 115, 117, 117, 125, 125, 128, 128, 136, 136, 142, 142, 142, 142, 144, 144, 148, 148, 151, 151, 159, 159, 168, 168, 203, 203, 204, 204]}, "(0, 0, ζ)": {"ζ = 0": [0, 0, 0, 24, 26, 28, 29, 30, 32, 33, 34, 37, 38, 39, 39, 39, 40, 40, 41, 44, 44, 44, 45, 46, 47, 49, 49, 50, 50, 52, 52, 52, 55, 55, 57, 61, 63, 73, 79, 79, 82, 83, 84, 91, 91, 93, 96, 97, 100, 100, 101, 102, 106, 109, 111, 112, 112, 114, 116, 118, 125, 127, 128, 133, 133, 134, 141, 142, 142, 143, 143, 145, 147, 150, 154, 156, 158, 163, 164, 170, 203, 203, 204, 205], "ζ = 1/4*": [23, 26, 29, 29, 33, 34, 34, 38, 38, 38, 39, 40, 42, 42, 43, 43, 44, 45, 49, 49, 51, 51, 52, 52, 55, 55, 55, 57, 58, 60, 61, 63, 64, 64, 66, 67, 68, 69, 72, 74, 84, 84, 88, 89, 90, 92, 93, 95, 99, 102, 105, 106, 108, 108, 109, 110, 113, 114, 115, 116, 129, 130, 131, 132, 134, 135, 139, 141, 142, 143, 144, 144, 145, 147, 148, 152, 160, 160, 164, 165, 202, 202, 203, 203], "ζ = 1/2": [34, 34, 35, 35, 38, 38, 40, 40, 41, 41, 42, 42, 43, 43, 43, 43, 44, 44, 47, 47, 48, 48, 52, 52, 54, 54, 60, 60, 61, 61, 61, 61, 67, 67, 69, 69, 78, 78, 79, 79, 84, 84, 91, 91, 94, 94, 96, 96, 103, 103, 105, 105, 110, 110, 111, 111, 118, 118, 120, 120, 128, 128, 129, 129, 136, 136, 139, 139, 143, 143, 144, 144, 145, 145, 146, 146, 160, 160, 163, 163, 202, 202, 202, 202]}}, "density_of_states": {"bin_width_cm-1": 20, "percent_of_modes": [1, 13, 23, 10, 10, 14, 9, 11, 4, 0, 5]}, "mean_frequency_cm-1": 91, "mean_frequency_by_element_cm-1": {"In": 91, "Te": 92}, "debye_temperature_of_the_mean_frequency_K": 175, "widest_gap_cm-1": 32, "branch_groups": [{"branches": 80, "range_cm-1": [0, 170], "kinetic_energy_percent": {"In": 55, "Te": 45}}, {"branches": 4, "range_cm-1": [202, 205], "kinetic_energy_percent": {"In": 96}}], "zero_point_energy_meV_per_atom": 17.0, "vibrational_free_energy_meV_per_atom": {"50 K": 15, "100 K": 5, "200 K": -28, "298 K": -74, "600 K": -259, "1000 K": -564}, "vibrational_entropy_J_per_K_mol_atoms": {"50 K": 11.3, "100 K": 24.0, "200 K": 39.8, "298 K": 49.5, "600 K": 66.7, "1000 K": 79.4}, "isochoric_heat_capacity_J_per_K_mol_atoms": {"50 K": 14.9, "100 K": 21.2, "200 K": 23.9, "298 K": 24.4, "600 K": 24.8, "1000 K": 24.9}, "isochoric_specific_heat_at_298_K_J_per_g_K": 0.203, "mean_on_site_force_constant_N_per_m": {"In": 75, "Te": 76}, "rms_displacement_along_one_axis_at_298_K_Å": {"In": 0.147, "Te": 0.125}, "rms_displacement_along_one_axis_at_0_K_Å": {"In": 0.048, "Te": 0.043}, "rms_displacement_by_axis_at_298_K_Å": {"In": {"a": 0.146, "b": 0.145, "c": 0.151}, "Te": {"a": 0.132, "b": 0.132, "c": 0.112}}}, "structure": {"cell": {"a": 12.838, "b": 15.713, "c": 4.454}, "sites": [["In", "4g", 0.0257, 0.1852, 0], ["In", "4g", 0.1063, 0.4292, 0], ["In", "4g", 0.1456, 0.0375, 0], ["In", "4g", 0.1554, 0.7145, 0], ["Te", "4g", 0.3525, 0.4241, 0], ["Te", "4g", 0.3598, 0.0961, 0], ["Te", "4g", 0.3628, 0.7758, 0]], "relaxed_in": "r²SCAN+rVV10", "starting_structure": "a measured one from the Crystallography Open Database"}, "ground_state": {"method": "r²SCAN+rVV10", "program": "dft", "energy_above_hull_meV_per_atom": 0, "magnetic_order": "none"}, "notes_on_the_results": {"notes": ["The optical frequencies at Γ are without the shift of the longitudinal modes, which takes none above the highest.", "The zone's boundary is listed only where a wave doubles the cell. The softest mode there has 56% of its kinetic energy on In and 44% on Te, and moves the atoms mostly along a.", "The remaining notes are on the crystal's structure and ground state.", "The ground state's band edges weren't searched for again with spin–orbit coupling, so its gap with that may be too wide.", "In r²SCAN+rVV10, a gap as narrow as this crystal's is often half the real one, or less."]}, "run_times": {"this_property": ["r²SCAN+rVV10 single point, 115 runs: from 47 s (28 atoms, 64 k-points) to 6.3 min (56 atoms, 32 k-points) on 16 vCPUs, summing to 4.8 h.", "r²SCAN DFPT permittivity and Born charges with their ground state (28 atoms, 60 k-points, further k-points of its own for the field's response): 7.4 min on 16 vCPUs (AMD EPYC).", "phonopy, phonon spectrum and thermal properties from given force constants (28 atoms): 5 s on 4 vCPUs (AMD EPYC).", "phonopy, phonon density of states from given force constants (28 atoms): 3 s on 4 vCPUs (AMD EPYC).", "phonopy, phonon dispersion from given force constants (28 atoms): 3 s on 4 vCPUs (AMD EPYC).", "Together these used 79 vCPU-hours."]}}